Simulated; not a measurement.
{"formula": "KAsOF4", "space_group": "P2_1/c", "property": "Seebeck coefficient against doping and temperature", "of": {"carriers": "holes"}, "method": {"name": "Boltzmann equation at a constant relaxation time, on r²SCAN's bands with spin–orbit coupling", "program": "The DFT code and BoltzTraP2 26.3.1", "known_error": "In our only tests with gaps over 1 eV in r²SCAN, on three oxides and TiCoSb, whose gaps reach 2.2 eV, it fell short of all 14 measured coefficients, typically by a third. Our checks add no k-points between the lines that a note describes, so a value can occasionally be off by several times what they show, above all where many bands cross near an edge, as in a supercell."}, "notes": ["Each mass is that of one parabolic band with as many holes and the same conductivity or Seebeck coefficient.", "While one sign of carrier conducts, the coefficient depends on how the relaxation time changes with energy, and not on its length. The second set of values has scattering in proportion to the density of states, which in doped crystals missed measurements by more, nearly always falling short, and sometimes had the wrong sign.", "Doping only moves the Fermi level in the static crystal's bands, which is crude at 10²¹ per cm³. Phonon drag and polarons are left out, and whether the crystal can be so doped or so heated isn't calculated.", "The remaining notes are on the crystal's structure and ground state.", "The gap of a halide in r²SCAN is typically 25 to 35% too narrow, by our tests."], "caution": "Some of these results are doubtful; see the notes after them.", "values": {"net_doping_per_cm3": [1e+18, 1e+19, 1e+20, 1e+21], "seebeck_coefficient_microvolt_per_K": {"300 K": [761, 563, 364, 165], "600 K": [798, 599, 400, 199], "900 K": [826, 627, 429, 229]}, "seebeck_coefficient_with_scattering_by_density_of_states_microvolt_per_K": {"300 K": [746, 548, 349, 152], "600 K": [802, 603, 405, 207], "900 K": [842, 643, 445, 248]}, "seebeck_coefficient_by_axis_microvolt_per_K": {"best conducting": {"300 K": [774, 576, 377, 179], "600 K": [810, 612, 413, 212], "900 K": [840, 642, 443, 244]}, "second": {"300 K": [746, 547, 348, 146], "600 K": [778, 580, 381, 177], "900 K": [799, 600, 402, 199]}, "third": {"300 K": [null, null, null, null], "600 K": [null, null, null, null], "900 K": [null, null, null, null]}}, "conductivity_over_relaxation_time_1e18_per_ohm_m_s": {"300 K": [0.0019, 0.019, 0.18, 1.7], "600 K": [0.0012, 0.012, 0.12, 1.1], "900 K": [0.00093, 0.0093, 0.093, 0.87]}, "conductivity_over_relaxation_time_by_axis_1e18_per_ohm_m_s": {"best conducting": {"300 K": [0.0031, 0.031, 0.3, 2.9], "600 K": [0.0022, 0.022, 0.22, 2.1], "900 K": [0.0018, 0.018, 0.18, 1.7]}, "second": {"300 K": [0.0025, 0.025, 0.25, 2.2], "600 K": [0.0014, 0.014, 0.14, 1.3], "900 K": [0.00099, 0.0099, 0.098, 0.89]}, "third": {"300 K": [null, null, null, null], "600 K": [null, null, null, null], "900 K": [null, null, null, null]}}, "fermi_level_below_the_valence_band_top_eV": {"300 K": [-0.18, -0.12, -0.06, 0.0], "600 K": [-0.41, -0.29, -0.17, -0.04], "900 K": [-0.64, -0.46, -0.28, -0.1]}, "conductivity_mass_in_electron_masses": {"300 K": [15, 15, 15, 17], "600 K": [23, 23, 23, 25], "900 K": [30, 30, 30, 32]}, "seebeck_mass_in_electron_masses": {"300 K": [8.0, 7.9, 7.9, 7.0], "600 K": [5.3, 5.3, 5.2, 4.7], "900 K": [4.4, 4.4, 4.3, 4.1]}, "highest_power_factor_over_relaxation_time_1e10_W_per_m_K2_s": {"300 K": 4.6, "600 K": 4.4, "900 K": 4.6}, "doping_at_that_power_factor_per_cm3": {"300 K": 8e+20, "600 K": 1e+21, "900 K": 1e+21}, "seebeck_coefficient_at_that_power_factor_microvolt_per_K": {"300 K": 188, "600 K": 199, "900 K": 229}, "gap_of_these_bands_eV": 5.0}, "structure": {"cell": {"a": 5.148, "b": 5.732, "c": 14.287, "beta": 109.79}, "sites": [["K", "4e", 0.1566, 0.1315, 0.1504], ["As", "4e", 0.4808, 0.1207, 0.418], ["O", "4e", 0.3111, 0.1112, 0.5088], ["F", "4e", 0.2455, 0.5789, 0.8367], ["F", "4e", 0.2845, 0.6585, 0.52], ["F", "4e", 0.2681, 0.157, 0.8481], ["F", "4e", 0.3426, 0.6116, 0.1684]], "relaxed_in": "r²SCAN", "starting_structure": "a measured one from the Crystallography Open Database"}, "ground_state": {"method": "r²SCAN", "program": "dft", "energy_above_hull_meV_per_atom": 0, "magnetic_order": "none"}, "notes_on_the_results": {"notes": ["The holes are so heavy that they may hop rather than move in bands, which the calculation assumes.", "The bands have a gap of 5.00 eV, against a gap of 5.00 eV without spin–orbit coupling.", "The sums count the calculated bands' states within 1.2 eV of the band edges, with BoltzTraP2's limit on the Fermi function's argument (fd._FD_XMAX) set to 60. For the second set, our script finds the mean squared velocity at each energy in bins of 0.005 meV, on up to eight randomly shifted k-meshes.", "BoltzTraP2 interpolated the bands from 522 k-points that symmetry leaves distinct, and misses further points near the edges by about 1 meV. The crystal's lattice planes lie up to 13.4 Å apart, so each k-point near a band edge was put on a line of 16 across the zone, at right angles to those planes. As a check, the sums were repeated with lines of half as many, and with a Fourier series that is smoother from one line to the next, each time with other random shifts. That changes the given tables of Seebeck coefficients and conductivities by 5% or less, with a coefficient's size taken as at least 86 μV/K and at most 500. Any that it changes by over 5%, or doesn't give, is null, as is an axis's coefficient wherever its conductivity is. So is any mass or power factor that rests on one, or itself changes by over 10%, or whose best doping isn't settled.", "The values without an axis are for grains of all orientations side by side. In so low a symmetry the axes are the conductivity's principal ones, which are found anew at each doping and temperature. It can conduct under 5% as well along the third as it does at best, so the coefficient there is of little use.", "The highest power factor is sought among the dopings of 10¹⁷ to 10²¹ per cm³ that give the coefficient the carriers' own sign, and leave the Fermi level within 0.5 eV of the gap. At 600 and 900 K it is still rising at one of those limits."]}, "run_times": {"this_property": ["r²SCAN+SOC single point with band energies, 3 runs (28 atoms, 24 k-points): from 34 s (bands at 17 k-points) to 1.7 min (bands at 33 k-points) on 16 vCPUs, summing to 3.7 min.", "r²SCAN+SOC single point with band energies, 3 runs (28 atoms, 24 k-points): from 1.8 min (bands at 146 k-points) to 5.6 min (bands at 145 k-points) on 16 vCPUs (Intel Xeon), summing to 13 min.", "BoltzTraP2, band interpolation and Boltzmann transport, 3 runs (28 atoms, 8 bands): from 21 s (266 irreducible k-points) to 29 s (522 irreducible k-points) on 4 vCPUs (AMD EPYC), summing to 78 s.", "Together these used 4.5 vCPU-hours."]}}